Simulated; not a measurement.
{"formula": "BAs", "crystal": "BAs", "space_group": "F-43m", "property": "how much a point defect lowers the lattice thermal conductivity", "of": {"defect": "a vacancy on As's site", "site": "4c (0.25, 0.25, 0.25)", "charge": 3, "unpaired_electrons": 0, "masses_amu": {"As": 74.9}, "1e20_per_cm3_as_percent_of_the_atoms": 0.14}, "method": {"programs": "VASP 6.6.1, with our own scripts for the relaxations and force constants", "steps": ["The defect was relaxed in r²SCAN from only 3 starting structures, which ended within 0.01 eV of each other, and the lowest was kept, so a lower structure may have been missed. Its charge and spin were chosen to give a closed shell, and we haven't checked that this charge is the stable one at any Fermi level.", "The aim was to relax it in r²SCAN in supercells of 64 and 216 sites, and in HSE06 and PBEsol in 64, in a uniform background charge, and to take its force constants from moving the nearby atoms by ±0.02 Å, for its scattering of phonons. The runs have a cutoff of 420 eV and one k-point, away from Γ, but for r²SCAN's relaxation in the small supercell, which has 4 symmetric ones."], "sites_in_the_supercells": {"small": 64, "large": 216}}, "no_result": "Relaxed in r²SCAN, in the large supercell, its highest filled level lies only 0.06 eV below the lowest empty one of that spin. Its vibrations would then mix those levels, which force constants don't describe.", "structure": {"host": {"cell_in_Å": {"r²SCAN": {"a": 4.787}, "HSE06": {"a": 4.768}, "PBEsol": {"a": 4.778}}, "sites_in_r²SCAN": [["B", "4a", 0.0, 0.0, 0.0], ["As", "4c", 0.25, 0.25, 0.25]], "starting_structure": "a measured one from the Crystallography Open Database"}}, "notes": ["VASP prints its BRMIX warning once in a charged cell's first, rough run, since that starts from neutral atoms' density. That one is harmless."], "run_times": ["r²SCAN relaxation in VASP, 5 runs (63 to 215 atoms): 185 to 1,600 s each on 32 vCPUs (AMD EPYC).", "r²SCAN relaxation in VASP (63 atoms): 27 s on 16 vCPUs (AMD EPYC).", "r²SCAN force constants in VASP (63 atoms): 281 s on 16 vCPUs (AMD EPYC).", "the change in the force constants, and the supercell's stability, 3 runs: 1 to 2 s each on 4 vCPUs (AMD EPYC, Intel Xeon).", "HSE06 relaxation in VASP (63 atoms): 195 s on 16 vCPUs (Intel Xeon).", "HSE06 force constants in VASP (63 atoms): 843 s on 16 vCPUs (Intel Xeon).", "PBEsol relaxation in VASP (63 atoms): 43 s on 16 vCPUs (AMD EPYC).", "PBEsol force constants in VASP (63 atoms): 126 s on 16 vCPUs (AMD EPYC)."]}